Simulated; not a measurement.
{"formula": "NaIn2UI6", "space_group": "R3", "property": "orbital make-up of the electronic states", "method": {"name": "r²SCAN+U (U = 1 eV on uranium), with Löwdin's projections of the states", "program": "dft", "known_error": "We haven't tested it with a U on an f shell, and without a U another choice of orbitals often changes a share by 10 to 60% of itself, and typically moves a centre by 0.1 eV, or by 0.3 for an early metal's d and 0.7 for a metal's p."}, "notes": ["The DFT code projects the states on free atoms' orbitals, made orthogonal by Löwdin's method, and our own script averages over energy, so counts and shares are approximate.", "A shell's centre is the mean energy of the middle 80% of its filled states, over all its element's atoms, and its marks are the means around their 10% and 90% points. Its count includes its share of the bonds, so a formally empty shell has one too.", "Energies are from the valence-band top, and states are counted down to −12 eV, or −17 for In 5s, In 5p, U 6d and I 5p. A shell may have gaps between its marks, so its centre is a mean and needn't be a level. Weight in a distant band can pull a mark far out, and the centre too.", "The U lowers the filled states of the shell that it acts on and raises the empty ones, so these figures depend on its size.", "In reality the 5f states of U are much changed by spin–orbit coupling and by correlation, which are left out, so their figures are only a rough guide.", "The shares of the highest filled and the lowest empty state are means over any states that are degenerate with them. Those within 0.3 eV can differ, since a flatter band nearby can outweigh that state.", "The rest of the states lies in shells that aren't named, such as most elements' outer s, or in no orbital, as between the atoms. Most metals' empty p shells aren't projected on, so their neighbours' counts and shares take in part of that weight.", "The d shell of U is wide enough to take in part of the neighbours' states, so its weight in the filled states can be too high.", "These states are calculated without spin–orbit coupling, which would split I 5p and In 5p.", "The remaining notes are on the crystal's structure and ground state.", "The ground state's moments on uranium are the spins alone, without the orbital moments that spin–orbit coupling brings. The real moments on uranium, and their order, may be quite different, or they may vanish.", "In our tests on UO₂, CeO₂ and CeF₃, the gap in r²SCAN+U was about 1 to 3 eV too narrow (against the measured gaps in Chen and Kaltsoyannis, J. Phys. Chem. C 126, 11426, 2022; Lukens et al., Chemical Science, 2023; and Itoh et al., Journal of Luminescence, 2009).", "With spin–orbit coupling a gap in r²SCAN+U is usually too narrow, so it needn't be nearer the real one than the gap without.", "r²SCAN+U can choose the wrong magnetic order, or give one to a crystal that really has none."], "caution": "The crystal's structure or ground state is in some doubt; see the notes after the results.", "values": {"filled_shells": {"In 5s": {"electrons_per_atom": 2.0, "centre_eV": -3.23, "lower_mark_eV": -4.8, "upper_mark_eV": -0.9}, "In 5p": {"electrons_per_atom": 0.9, "centre_eV": null, "lower_mark_eV": null, "upper_mark_eV": -1.9}, "U 6d": {"electrons_per_atom": 1.8, "centre_eV": null, "lower_mark_eV": null, "upper_mark_eV": -1.9}, "U 5f": {"electrons_per_atom": 3.2, "centre_eV": -0.17, "lower_mark_eV": -1.4, "upper_mark_eV": -0.1}, "I 5p": {"electrons_per_atom": 5.3, "centre_eV": -2.51, "lower_mark_eV": -3.7, "upper_mark_eV": -1.6}}, "shares_within_0.3_eV_of_the_valence_band_top_percent": {"U 5f": 92, "I 5p": 6, "In 5s": 1, "In 5p": 1}, "shares_within_0.3_eV_of_the_conduction_band_bottom_percent": {"U 5f": 50, "U 6d": 28, "In 5p": 11, "I 5p": 6, "the rest": 5}, "shares_of_the_highest_filled_state_percent": {"U 5f": 78, "I 5p": 16, "In 5s": 5, "the rest": 1}, "shares_of_the_lowest_empty_state_percent": {"U 6d": 50, "In 5p": 26, "U 5f": 15, "I 5p": 3, "the rest": 6}, "other_spins_edge_below_the_valence_band_top_eV": 0.71, "other_spins_edge_above_the_conduction_band_bottom_eV": 0.37, "top_and_bottom_have_opposite_spins": false}, "structure": {"cell": {"a": 8.522, "c": 21.516}, "sites": [["Na", "3a", 0, 0, 0], ["In", "3a", 0, 0, 0.2027], ["In", "3a", 0, 0, 0.7084], ["U", "3a", 0, 0, 0.5051], ["I", "9b", 0.0065, 0.6063, 0.761], ["I", "9b", 0.0223, 0.3979, 0.2625]], "relaxed_in": "r²SCAN+U (U = 1 eV on uranium)", "starting_structure": "a calculated one from the Alexandria database"}, "ground_state": {"method": "r²SCAN+U", "program": "dft", "energy_above_hull_meV_per_atom": 28, "magnetic_order": "ferromagnetic", "kind_of_order_is_decided_in_this_method": false}, "notes_on_the_results": {"notes": ["Part of In 5p lies far down, among the s bands, which pull its lower mark down to −12.6 eV, and can pull its centre too, which comes out at −3.91 eV, so neither is given as a value.", "Part of U 6d lies far down, among the s bands, which pull its lower mark down to −12.6 eV, and can pull its centre too, which comes out at −4.03 eV, so neither is given as a value.", "The remaining notes are on the crystal's structure and ground state.", "The magnetic order is undecided, since the lowest states are too close to rank with confidence. The spins lie 8.5 Å or more apart and hardly couple, so they would be paramagnetic at all but the lowest temperatures.", "The gap depends on the order: in r²SCAN+U and on the same k-points, another state, with opposed spins and no net moment, has a gap that is 0.10 eV wider.", "The electrons with a U may settle in several states, and this is the lowest that a search found in this cell."]}, "run_times": {"this_property": ["r²SCAN+U single point with density of states (10 atoms, 4×4×4 k-mesh, 8×8×8 k-mesh for the density of states, spin-polarised): 3.0 min on 16 vCPUs (Intel Xeon)."]}}